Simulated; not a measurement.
{"formula": "TlMnZrF7", "space_group": "Cmcm", "property": "effective masses", "method": {"name": "r²SCAN+U without spin–orbit coupling or phonons, as the bare bands' conductivity masses, averaged over each edge's carriers at 300 K", "program": "The DFT code and BoltzTraP2 26.3.1"}, "notes": ["A carrier's mass is the harmonic mean over directions.", "The distance to the next band is the least at one k-point, among the states within 0.1 eV of the edge.", "The masses are averaged over magnetic domains.", "Spin–orbit coupling on its heavy atoms can change the masses markedly.", "The moments are held in their order, which a real crystal may have lost at 300 K. Another order, even of nearly the same energy, can halve or double a heavy mass.", "Values are capped at 50 mₑ. A heavier mass is only rough, and the interpolation's noise can make it far too light.", "These masses can depend strongly on the U, and with the same U two codes differed by a quarter in one of our tests. Real carriers in such a crystal may hop as small polarons, which are left out.", "The remaining notes are on the crystal's structure and ground state.", "A measured crystal that otherwise matches it is reported with a distortion to a lower symmetry, which the calculated one lacks.", "In our tests on five chlorides and bromides, the gap in r²SCAN with a U was up to 1.5 eV too narrow. We have tested no fluoride, whose gap may be several eV too narrow.", "With spin–orbit coupling a gap in r²SCAN+U is usually too narrow, so it needn't be nearer the real one than the gap without.", "r²SCAN+U can choose the wrong magnetic order, or give one to a crystal that really has none."], "caution": "Some of these results are doubtful; see the notes after them.", "values": {"electron_mass_mₑ": 1.6, "electron_masses_by_direction_mₑ": {"along a": 1.0, "along c": 2.1, "along b": 2.4}, "electron_density_of_states_mass_mₑ": 2.2, "effective_density_of_conduction_states_at_300_K_per_cm3": 8e+19, "distance_to_the_next_conduction_band_of_its_spin_eV": 0.06, "hole_mass_mₑ": "over 50", "hole_masses_by_direction_mₑ": {"along c": "over 50", "along a": "over 50", "along b": "over 50"}, "hole_density_of_states_mass_mₑ": 30, "effective_density_of_valence_states_at_300_K_per_cm3": 4.1e+21, "distance_to_the_next_valence_band_of_its_spin_eV": 0.0}, "structure": {"cell": {"a": 6.679, "b": 10.962, "c": 8.299}, "sites": [["Tl", "4a", 0, 0, 0], ["Mn", "4c", 0, 0.3084, 0.25], ["Zr", "4c", 0, 0.6908, 0.25], ["F", "4c", 0, 0.5046, 0.25], ["F", "8f", 0, 0.2999, 0.506], ["F", "8g", 0.1828, 0.848, 0.25], ["F", "8g", 0.198, 0.1416, 0.25]], "relaxed_in": "r²SCAN+U (U = 1.7 eV on Mn)", "starting_structure": "a measured one from the Crystallography Open Database"}, "ground_state": {"method": "r²SCAN+U", "program": "dft", "energy_above_hull_meV_per_atom": 0, "magnetic_order": "antiferromagnetic", "kind_of_order_is_decided_in_this_method": false}, "notes_on_the_results": {"notes": ["Holes: 280 mₑ along c, 410 along a and 720 along b, with a harmonic mean of 410. Their density-of-states mass, with all bands and valleys, is 29.7 mₑ. At the edge's own wavevector, the next band of its spin lies 0.02 eV lower. Among the states within 0.1 eV of the edge, that vertical distance falls to zero.", "The magnetic cell is twice as large as the crystal's primitive cell. That folds the bands, so the next band can be the same one, brought from another wavevector.", "The remaining notes are on the crystal's structure and ground state.", "The crystal's relaxation began in space group P2_1/m with 20 atoms in the primitive cell, and ended within 0.03 Å of the higher symmetry of space group Cmcm.", "The magnetic order is undecided, since the lowest states are too close to rank with confidence.", "The gap depends on the order: in r²SCAN+U and on the same k-points, another state, with a net moment of 5.0 μB per formula unit, has a gap that is 0.20 eV narrower.", "The ground state's band edges weren't searched for again with spin–orbit coupling, so its gap with that may be too wide."], "on_the_method": {"known_error": "We have no test on magnets or on bands as narrow as its holes', whose masses depend strongly on the functional and the U, and whose real carriers often hop as small polarons."}}, "run_times": {"this_property": ["r²SCAN+U single point with band energies, 9 runs (40 atoms, 72 k-points, spin-polarised): from 52 s (bands at 46 k-points) to 2.4 min (bands at 160 k-points) on 16 vCPUs (AMD EPYC), summing to 18 min.", "BoltzTraP2, band interpolation and Boltzmann transport (40 atoms, 32 bands, 568 irreducible k-points): 12 s on 4 vCPUs (AMD EPYC).", "Together these used 4.8 vCPU-hours."]}}